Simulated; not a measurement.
{"material": "amorphous SiO₂/largely crystalline HfO₂ with an oxide layer of 50% Al and 50% Ta", "family": "dipole layers between amorphous silica and largely crystalline hafnia", "design": {"dopant": "Ta", "codopant": "Al", "share": 50}, "added_cations_1e14_per_cm2": {"Al": 3.63, "Ta": 3.63}, "method": "Learned potentials made this structure. NEP89 quenched the two films, and PET-MAD relaxed them, and then, with every mass set to 25 u, melted the middle of the stack at 5000 K, held it at 3200 K for 4.5 ps, cooled it to 1400 K in 9 ps and then to 100 K, and relaxed it. r²SCAN at 500 eV (PAW, Γ point, dipole correction) then relaxed it for up to 12 steps, towards 0.12 eV/Å. Atoms tagged 0 stayed where the potentials put them, and those tagged 2 moved as one body. The undoped stacks' and crystalline oxides' values were calculated beforehand in the DFT code, with the same PAW files. A threshold shift is the vacuum step of a blank, which is the same stack with a layer of HfO₂, less this stack's.", "check_against_measurements": "This method missed its check: for six elements, differences between mean shifts were 0.32 V off, where 0.25 was allowed and predicting no change gives 0.44. That supports a large change's direction, and not its size. The other quantities are unchecked. Measured with Al alone, in other stacks: +40 mV for each 10¹⁴/cm² (Suarez-Segovia et al., IEEE Electron Device Letters), and +0.12 V for 0.56 nm of its oxide (Zheng et al., IEEE Transactions on Electron Devices, 2022).", "limits": "There is no silicon channel, gate metal or fixed charge, and the layer was put at the interface by hand. The potentials have no explicit long-range electrostatics. PET-MAD's energies favour large dipoles more than r²SCAN's do, so it probably exaggerates differences between layers. The slab's free faces can set its gap. The melt's height is fixed by an assumed volume for each oxide, which the added thickness mostly repeats.", "note": "This is one small glass. Its step scatters from glass to glass by 0.6 to 1.2 V, depending on the layer, so only the mean of many is a prediction. A state's shares are as the DFT code divides it among the atoms, and another division would give other shares.", "zero_of_the_shifts": "The blank only adds HfO₂ to HfO₂, which should shift nothing, yet its vacuum step lies 0.26 ± 0.05 V from that of the stack with no layer, for an unknown cause. So the zero of these shifts is unsure by about that much, and those from the blank were mostly more negative than the measured ones.", "threshold_shift_of_all_cells_V": {"mean": 0.101, "standard_error": 0.066, "cells": 125, "mean_from_the_stack_with_no_layer": 0.368}, "r2SCAN": {"vacuum_step_hafnia_less_silica_eV": -0.979, "slab_gap_eV": 3.814, "highest_filled_state_shares": {"O": 0.95, "Si": 0.0, "Hf": 0.05, "Ta": 0.0, "Al": 0.0}, "lowest_empty_state_shares": {"O": 0.35, "Si": 0.01, "Hf": 0.11, "Ta": 0.53, "Al": 0.0}, "threshold_shift_V": -1.407, "largest_force_left_eV_per_angstrom": 0.106, "dopants": {"Al": {"effective_coordination_number": 3.63, "oxygen_bond_angstrom": 1.737, "share_of_its_oxygens_on_Si": 0.62, "share_of_its_oxygens_on_Hf": 0.38}, "Ta": {"effective_coordination_number": 5.21, "oxygen_bond_angstrom": 1.946, "share_of_its_oxygens_on_Si": 0.43, "share_of_its_oxygens_on_Hf": 0.62}}, "Si_O_Si_bridges": 39, "oxygens_on_one_Si": 18, "O_O_bonds": 0}, "structure_from_the_learned_potentials": {"cell_angstrom": [10.5, 10.5, 29.0], "elements": "O Si Si Si O O O Si O O O Si Si O Si O Si Si Si O Si O O Si O O O Si Si O O O O O Si O O Si O O Si O O O O Si O O Si O O O O Si O Si O O O Si Si O O Si O O O O O O O O Hf O O Hf O O O O Hf O O Hf Hf O Hf O O O Hf O Hf O O O O O Hf O Hf O O O Hf O O Hf O O Hf Hf O O Hf O O O O Hf Hf O O O O Hf O Hf O O Hf O O O Hf O O O Hf O Hf O O Hf O O Ta O O Al O O Ta Al O O Al O O Al Ta O O O O O Ta O", "tags": "111000111110010001101110010110011100010110000011001010110000011100100001212122111212211222111112212121112212111121222211221111222212112222221121111111111111111111111111", "positions_angstrom": [[1.278, 2.317, 10.937], [3.372, 5.067, 10.914], [6.756, 6.93, 9.003], [1.159, 3.825, 5.896], [6.919, 7.622, 5.912], [6.469, 1.469, 6.133], [9.85, 4.241, 9.893], [8.079, 4.234, 10.209], [9.256, 9.386, 12.115], [7.344, 0.4, 10.973], [3.93, 6.597, 11.03], [8.874, 3.632, 6.222], [10.361, 4.846, 8.397], [1.842, 0.798, 13.06], [3.841, 4.795, 5.7], [1.033, 4.197, 7.483], [7.846, 0.888, 6.811], [7.006, 1.277, 9.665], [4.254, 0.055, 9.924], [4.77, 3.497, 5.301], [6.502, 7.012, 13.606], [9.734, 0.678, 10.146], [2.767, 6.88, 14.132], [8.081, 8.376, 6.796], [1.217, 0.791, 8.133], [6.246, 7.512, 10.385], [1.856, 8.238, 7.314], [4.238, 10.229, 16.565], [0.462, 10.474, 9.358], [8.982, 2.022, 6.515], [10.392, 9.069, 8.765], [1.781, 5.072, 10.729], [4.412, 9.258, 10.864], [5.474, 8.001, 12.818], [2.26, 1.358, 7.03], [3.602, 4.779, 7.299], [3.718, 9.927, 8.523], [8.879, 0.341, 11.519], [2.317, 4.683, 5.108], [7.462, 2.844, 9.708], [2.012, 1.004, 11.447], [7.567, 8.204, 8.355], [1.594, 2.268, 5.881], [10.159, 4.002, 5.27], [4.715, 6.122, 5.378], [6.066, 3.047, 6.184], [1.093, 8.926, 14.396], [5.454, 1.014, 9.426], [0.318, 7.854, 7.789], [0.245, 6.421, 8.563], [1.492, 10.196, 10.589], [8.157, 9.908, 6.254], [0.703, 6.688, 15.836], [4.162, 3.597, 8.241], [7.986, 4.231, 11.786], [4.966, 7.834, 11.291], [7.372, 3.883, 5.66], [3.384, 2.216, 7.842], [7.768, 0.681, 8.396], [3.17, 9.232, 7.147], [5.41, 7.195, 6.388], [4.092, 4.147, 9.766], [7.556, 5.568, 9.456], [1.181, 7.291, 14.406], [5.585, 6.609, 7.903], [2.811, 0.039, 6.254], [3.531, 1.107, 10.924], [9.612, 7.793, 6.668], [8.996, 4.578, 7.544], [4.389, 8.449, 6.456], [5.712, 3.369, 7.756], [5.507, 9.205, 16.686], [4.224, 0.064, 23.464], [3.324, 9.802, 17.838], [5.697, 0.065, 22.079], [3.127, 0.214, 19.746], [2.932, 8.821, 23.836], [8.217, 7.063, 21.884], [7.329, 1.662, 20.03], [7.048, 8.812, 20.271], [9.371, 0.534, 16.647], [8.22, 3.564, 21.886], [9.594, 8.651, 19.726], [4.225, 3.564, 23.466], [6.809, 5.317, 22.37], [5.317, 3.407, 18.041], [0.421, 3.316, 14.813], [5.692, 7.065, 22.076], [0.126, 1.814, 23.887], [0.125, 8.815, 23.889], [5.922, 5.357, 18.4], [1.754, 7.279, 18.294], [0.751, 5.626, 17.507], [10.214, 4.046, 16.591], [4.209, 5.056, 19.786], [2.971, 0.065, 21.878], [5.372, 8.813, 23.892], [1.637, 9.312, 20.027], [9.476, 3.564, 23.467], [4.849, 1.268, 16.615], [1.558, 5.319, 22.365], [1.665, 5.301, 20.176], [3.221, 2.014, 18.49], [2.358, 4.258, 17.714], [1.562, 1.816, 22.363], [0.441, 7.068, 22.074], [7.162, 7.522, 18.076], [6.812, 1.814, 22.372], [5.142, 0.389, 19.288], [1.882, 1.815, 20.357], [6.374, 1.702, 18.284], [8.382, 7.013, 19.696], [5.696, 3.565, 22.08], [9.731, 6.063, 18.645], [1.561, 8.817, 22.362], [0.446, 0.066, 22.073], [0.123, 5.316, 23.889], [5.37, 5.316, 23.892], [10.43, 1.331, 15.061], [2.739, 3.644, 19.781], [9.474, 7.065, 23.466], [8.223, 0.058, 21.886], [4.109, 8.671, 20.172], [9.341, 8.826, 16.971], [4.684, 7.008, 18.305], [8.468, 10.42, 19.838], [2.969, 3.567, 21.882], [9.479, 0.062, 23.466], [8.183, 5.317, 23.84], [8.185, 1.817, 23.841], [0.594, 9.019, 18.35], [2.929, 5.321, 23.836], [4.322, 4.193, 15.643], [6.983, 5.541, 20.071], [6.81, 8.815, 22.37], [2.965, 7.074, 21.88], [0.444, 3.567, 22.074], [2.933, 1.818, 23.835], [4.222, 7.066, 23.465], [5.373, 1.814, 23.892], [3.19, 6.871, 19.726], [8.71, 3.523, 14.661], [8.183, 8.814, 23.842], [5.557, 8.863, 18.848], [7.896, 10.281, 15.467], [0.146, 6.922, 13.22], [7.498, 8.744, 16.429], [7.07, 7.594, 15.032], [7.852, 6.867, 12.752], [9.28, 7.781, 12.655], [7.32, 4.92, 17.073], [2.266, 2.092, 15.673], [1.609, 0.158, 14.873], [8.746, 3.204, 12.946], [5.543, 5.759, 13.945], [0.928, 10.248, 16.695], [0.667, 3.866, 11.246], [1.965, 4.494, 14.616], [7.374, 10.254, 18.072], [8.394, 3.781, 16.386], [3.681, 5.195, 14.115], [8.094, 2.157, 17.099], [10.472, 3.769, 12.852], [3.683, 4.41, 12.403], [3.407, 10.122, 15.202], [8.969, 1.538, 12.569], [3.547, 2.88, 16.81], [9.971, 0.452, 18.636]]}, "structure_after_r2SCAN": {"cell_angstrom": [10.5, 10.5, 29.0], "elements": "O Si Si Si O O O Si O O O Si Si O Si O Si Si Si O Si O O Si O O O Si Si O O O O O Si O O Si O O Si O O O O Si O O Si O O O O Si O Si O O O Si Si O O Si O O O O O O O O Hf O O Hf O O O O Hf O O Hf Hf O Hf O O O Hf O Hf O O O O O Hf O Hf O O O Hf O O Hf O O Hf Hf O O Hf O O O O Hf Hf O O O O Hf O Hf O O Hf O O O Hf O O O Hf O Hf O O Hf O O Ta O O Al O O Ta Al O O Al O O Al Ta O O O O O Ta O", "tags": "111000111110010001101110010110011100010110000011001010110000011100100001212122111212211222111112212121112212111121222211221111222212112222221121111111111111111111111111", "positions_angstrom": [[1.306, 2.366, 10.851], [3.465, 5.118, 10.915], [6.768, 6.924, 8.995], [1.159, 3.825, 5.896], [6.919, 7.622, 5.912], [6.469, 1.469, 6.133], [9.879, 4.272, 9.9], [8.105, 4.256, 10.222], [9.369, 9.505, 12.149], [7.392, 0.443, 10.999], [3.993, 6.66, 11.059], [8.874, 3.632, 6.222], [10.361, 4.846, 8.397], [1.956, 0.944, 13.01], [3.841, 4.795, 5.7], [1.033, 4.197, 7.483], [7.846, 0.888, 6.811], [7.044, 1.295, 9.678], [4.291, 0.072, 9.899], [4.77, 3.497, 5.301], [6.695, 7.132, 13.563], [9.748, 0.723, 10.122], [2.994, 6.998, 14.062], [8.081, 8.376, 6.796], [1.217, 0.791, 8.133], [6.291, 7.514, 10.381], [1.856, 8.238, 7.314], [4.464, 10.434, 16.514], [0.463, 10.481, 9.356], [8.982, 2.022, 6.515], [10.392, 9.069, 8.765], [1.873, 5.123, 10.742], [4.469, 9.302, 10.865], [5.635, 8.107, 12.795], [2.26, 1.358, 7.03], [3.602, 4.779, 7.299], [3.718, 9.927, 8.523], [8.934, 0.431, 11.532], [2.317, 4.683, 5.108], [7.499, 2.863, 9.718], [2.043, 1.066, 11.39], [7.567, 8.204, 8.355], [1.594, 2.268, 5.881], [10.159, 4.002, 5.27], [4.715, 6.122, 5.378], [6.066, 3.047, 6.184], [1.367, 9.072, 14.344], [5.497, 1.02, 9.415], [0.318, 7.854, 7.789], [0.245, 6.421, 8.563], [1.493, 10.229, 10.595], [8.157, 9.908, 6.254], [0.957, 6.838, 15.785], [4.162, 3.597, 8.241], [8.021, 4.29, 11.798], [5.045, 7.889, 11.304], [7.372, 3.883, 5.66], [3.384, 2.216, 7.842], [7.768, 0.681, 8.396], [3.17, 9.232, 7.147], [5.41, 7.195, 6.388], [4.141, 4.184, 9.751], [7.577, 5.57, 9.439], [1.422, 7.438, 14.354], [5.585, 6.609, 7.903], [2.811, 0.039, 6.254], [3.549, 1.149, 10.844], [9.612, 7.793, 6.668], [8.996, 4.578, 7.544], [4.389, 8.449, 6.456], [5.712, 3.369, 7.756], [5.74, 9.418, 16.65], [4.486, 0.307, 23.42], [3.536, 10.037, 17.782], [5.958, 0.308, 22.035], [3.379, 0.438, 19.707], [3.193, 9.065, 23.792], [8.478, 7.306, 21.841], [7.569, 1.888, 19.972], [7.305, 9.055, 20.229], [9.575, 0.714, 16.606], [8.481, 3.807, 21.842], [9.836, 8.877, 19.684], [4.486, 3.808, 23.423], [7.07, 5.56, 22.326], [5.549, 3.621, 18.005], [0.589, 3.487, 14.774], [5.953, 7.309, 22.033], [0.387, 2.057, 23.843], [0.386, 9.059, 23.845], [6.145, 5.578, 18.377], [1.989, 7.484, 18.227], [0.985, 5.816, 17.48], [10.43, 4.249, 16.55], [4.445, 5.296, 19.748], [3.232, 0.308, 21.834], [5.634, 9.056, 23.848], [1.897, 9.514, 19.97], [9.738, 3.807, 23.423], [5.079, 1.472, 16.561], [1.819, 5.562, 22.321], [1.913, 5.538, 20.124], [3.494, 2.238, 18.477], [2.571, 4.443, 17.674], [1.823, 2.06, 22.32], [0.702, 7.311, 22.03], [7.401, 7.738, 18.04], [7.073, 2.058, 22.328], [5.388, 0.6, 19.217], [2.123, 2.044, 20.314], [6.62, 1.926, 18.232], [8.622, 7.244, 19.656], [5.958, 3.809, 22.036], [9.971, 6.291, 18.61], [1.822, 9.06, 22.318], [0.707, 0.309, 22.029], [0.384, 5.559, 23.846], [5.631, 5.559, 23.849], [10.64, 1.51, 15.019], [2.985, 3.876, 19.743], [9.736, 7.308, 23.422], [8.484, 0.302, 21.842], [4.366, 8.91, 20.133], [9.554, 9.001, 16.925], [4.916, 7.241, 18.264], [8.716, 10.654, 19.794], [3.23, 3.81, 21.839], [9.74, 0.306, 23.422], [8.444, 5.56, 23.796], [8.447, 2.06, 23.797], [0.822, 9.211, 18.312], [3.19, 5.564, 23.792], [4.516, 4.402, 15.628], [7.219, 5.782, 20.034], [7.071, 9.058, 22.326], [3.226, 7.317, 21.836], [0.705, 3.81, 22.03], [3.194, 2.061, 23.791], [4.483, 7.31, 23.421], [5.634, 2.058, 23.848], [3.421, 7.121, 19.672], [8.875, 3.704, 14.653], [8.444, 9.057, 23.799], [5.812, 9.082, 18.812], [8.112, 10.462, 15.403], [0.357, 7.075, 13.189], [7.718, 8.926, 16.36], [7.266, 7.749, 14.979], [8.044, 6.971, 12.706], [9.462, 7.898, 12.655], [7.555, 5.133, 17.067], [2.491, 2.238, 15.658], [1.828, 0.321, 14.839], [8.854, 3.316, 12.956], [5.766, 5.853, 13.869], [1.129, 10.404, 16.624], [0.742, 3.92, 11.205], [2.163, 4.595, 14.498], [7.638, 10.478, 18.012], [8.619, 3.993, 16.376], [3.888, 5.308, 14.049], [8.335, 2.362, 17.064], [10.575, 3.864, 12.808], [3.869, 4.45, 12.364], [3.64, 10.317, 15.143], [9.038, 1.653, 12.546], [3.77, 3.058, 16.772], [10.218, 0.655, 18.576]]}, "run_times": ["melt and quench of 2 cells with the learned potential PET-MAD, 64 runs (168 atoms): 2,241 to 5,120 s each on 4 vCPUs (AMD EPYC, Intel Xeon).", "r²SCAN relaxation, 128 runs (168 atoms): 85 to 1,260 s each on 16 vCPUs (AMD EPYC, Intel Xeon).", "HSE06 single point, 3 runs (168 atoms): 426 to 1,190 s each on 16 vCPUs (AMD EPYC, Intel Xeon)."]}